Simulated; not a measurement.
{"formula": "Cs2CaPu3O12", "space_group": "P-1", "property": "orbital make-up of the electronic states", "method": {"name": "r²SCAN+U (U = 1 eV on Pu), with Löwdin's projections of the states", "program": "dft", "known_error": "We haven't tested it with a U on an f shell, and without a U another choice of orbitals often changes a share by 10 to 60% of itself, and typically moves a centre by 0.1 eV, or by 0.3 for an early metal's d and 0.7 for a metal's p."}, "notes": ["The DFT code projects the states on free atoms' orbitals, made orthogonal by Löwdin's method, and our own script averages over energy, so counts and shares are approximate.", "A shell's centre is the mean energy of the middle 80% of its filled states, over all its element's atoms, and its marks are the means around their 10% and 90% points. Its count includes its share of the bonds, so a formally empty shell has one too.", "What a shell has below the lowest energy that is counted, as in the 2s bands of N, O and F, is left out, so its count can be short.", "Energies are from the valence-band top, and states are counted down to −12 eV, or −17 for Cs 5p. A shell may have gaps between its marks, so its centre is a mean and needn't be a level. Weight in a distant band can pull a mark far out, and the centre too.", "The U lowers the filled states of the shell that it acts on and raises the empty ones, so these figures depend on its size.", "In reality the 5f states of Pu are much changed by spin–orbit coupling and by correlation, which are left out, so their figures are only a rough guide.", "The shares of the highest filled and the lowest empty state are means over any states that are degenerate with them. Those within 0.3 eV can differ, since a flatter band nearby can outweigh that state.", "The rest of the states lies in shells that aren't named, such as most elements' outer s, or in no orbital, as between the atoms. Most metals' empty p shells aren't projected on, so their neighbours' counts and shares take in part of that weight.", "The empty d shell of Ca is projected on for the shares, and not for the counts.", "The empty d shell of Cs isn't projected on, so the other atoms' shares take in part of that weight.", "The d shells of Ca and Pu are wide enough to take in part of the neighbours' states, so their weight in the filled states can be too high.", "These states are calculated without spin–orbit coupling, which would split Cs 5p.", "The remaining notes are on the crystal's structure and ground state.", "With spin–orbit coupling a gap in r²SCAN+U is usually too narrow, so it needn't be nearer the real one than the gap without.", "r²SCAN+U can choose the wrong magnetic order, or give one to a crystal that really has none.", "With a U, an order of the f orbitals can distort a crystal far more than it really does."], "caution": "The crystal's structure or ground state is in some doubt; see the notes after the results.", "values": {"filled_shells": {"Cs 5p": {"electrons_per_atom": 5.9, "centre_eV": -7.2, "lower_mark_eV": -7.3, "upper_mark_eV": -7.0}, "Pu 6d": {"electrons_per_atom": 1.6, "centre_eV": -3.72, "lower_mark_eV": -4.7, "upper_mark_eV": -2.6}, "Pu 5f": {"electrons_per_atom": 4.8, "centre_eV": -2.19, "lower_mark_eV": -3.5, "upper_mark_eV": -0.8}, "O 2p": {"electrons_per_atom": 4.5, "centre_eV": -2.65, "lower_mark_eV": -4.2, "upper_mark_eV": -0.8}}, "shares_within_0.3_eV_of_the_valence_band_top_percent": {"Pu 5f": 52, "O 2p": 43, "Pu 6d": 1, "the rest": 4}, "shares_within_0.3_eV_of_the_conduction_band_bottom_percent": {"Pu 5f": 83, "O 2p": 14, "Pu 6d": 1, "the rest": 3}, "shares_of_the_highest_filled_state_percent": {"Pu 5f": 54, "O 2p": 41, "the rest": 5}, "shares_of_the_lowest_empty_state_percent": {"Pu 5f": 85, "O 2p": 11, "the rest": 4}, "other_spins_edge_below_the_valence_band_top_eV": 0.39, "other_spins_edge_above_the_conduction_band_bottom_eV": 0.13, "top_and_bottom_have_opposite_spins": false}, "structure": {"cell": {"a": 7.627, "b": 7.641, "c": 7.679, "alpha": 62.6, "beta": 63.52, "gamma": 63.11}, "sites": [["Cs", "2i", 0.3956, 0.3703, 0.3762], ["Ca", "1a", 0, 0, 0], ["Pu", "1b", 0, 0, 0.5], ["Pu", "1c", 0, 0.5, 0], ["Pu", "1d", 0.5, 0, 0], ["O", "2i", 0.0701, 0.7092, 0.6603], ["O", "2i", 0.0726, 0.6483, 0.0755], ["O", "2i", 0.0891, 0.0555, 0.6525], ["O", "2i", 0.3049, 0.3164, 0.925], ["O", "2i", 0.3207, 0.9319, 0.2907], ["O", "2i", 0.3502, 0.9236, 0.9262]], "relaxed_in": "r²SCAN+U (U = 1 eV on Pu)", "starting_structure": "a calculated one from the Alexandria database"}, "ground_state": {"method": "r²SCAN+U", "program": "dft", "energy_above_hull_meV_per_atom": 38, "magnetic_order": "ferrimagnetic", "kind_of_order_is_decided_in_this_method": false}, "notes_on_the_results": {"notes": ["The highest energy at which Cs 5p holds most of the states is −7.07 eV, and the next band begins 2.30 eV above that.", "The remaining notes are on the crystal's structure and ground state.", "The crystal's relaxation began in space group R-3m with 18 atoms in the primitive cell, and didn't keep that symmetry.", "The ground state's moments on plutonium are the spins alone, without the orbital moments that spin–orbit coupling brings. The real moments on plutonium, and their order, may be quite different, or they may vanish.", "The magnetic order is undecided, since the lowest states are too close to rank with confidence.", "The electrons with a U may settle in several states, and this is the lowest that a search found in this cell."]}, "run_times": {"this_property": ["r²SCAN+U single point with density of states, 2 runs (18 atoms, 4×4×4 k-mesh, 9×9×9 k-mesh for the density of states, spin-polarised): 2.6 to 3.3 min each on 16 vCPUs (AMD EPYC).", "Of these, the runs added for the analysis of the shells (methods run: r²SCAN+U) used 41 vCPU-minutes.", "Of these, the runs added for the analysis of the band edges (methods run: r²SCAN+U) used 53 vCPU-minutes.", "A calculation may also rest on runs that weren't added for it."]}}